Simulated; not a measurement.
{"series": "AlN with 3n Zn on cation sites and n Mo on cation sites, in a cell of 48 formula units, stress-free", "what_changes": "the number n", "about": "These values are gathered from the members' own records, and the series may have further members that aren't given here. A pair of members is compared in the methods that have both. The methods disagree on it if two put it in opposite orders, each by more than any stated margin, and it's otherwise too close to tell if one is within that margin. Signs are counted likewise. A percentage is null where the mean size is within the margin. Agreement between methods doesn't show that they're right.", "quantities": [{"quantity": "the rock salt phase's energy over the wurtzite phase's, in meV per formula unit", "methods_and_checks": ["DFT, from structures that the learned potential PET-MAD proposed. Each semilocal functional has its own relaxations, and any other method is a single point on those of r²SCAN+rVV10. Rock salt's cations are always quasi-random. The nearest checks against measurements follow, for r²SCAN+rVV10. The dopant's share past which rock salt is lower than wurtzite, against where it first appears in films: 33% off on 4 values (mark 25%). This missed our marks. It's 49% against 35 to 40% in AlScN, 37% against 58% in ZnMgO, and 19% against 30% in AlCrN."], "members": [{"member": "n = 0 (Al48N48)", "r²SCAN+rVV10": 300.9, "r²SCAN": 342.2, "PBEsol": 208.7, "LDA": 194.0, "HSE06": 290.4, "RPA@r²SCAN": 313.4}, {"member": "n = 1 (Al44Zn3MoN48)", "r²SCAN+rVV10": 312.6, "r²SCAN": 355.4, "PBEsol": 224.8, "LDA": 211.0, "HSE06": 309.3}, {"member": "n = 2 (Al40Zn6Mo2N48)", "r²SCAN+rVV10": 304.8, "r²SCAN": 348.7, "PBEsol": 223.4, "LDA": 210.4, "HSE06": 307.0}, {"member": "n = 4 (Al32Zn12Mo4N48)", "note": "Its own record lists a doubt. In the wurtzite phase the DFT code warned of no_initial_moments. In r²SCAN+rVV10 the wurtzite phase has almost no gap, for which the run's four k-points are few.", "r²SCAN+rVV10": 308.5, "r²SCAN": 355.1, "PBEsol": 241.0, "LDA": 229.3, "HSE06": 320.5}, {"member": "n = 6 (Al24Zn18Mo6N48)", "note": "Its own record lists a doubt. The search for electronic states lowered the wurtzite phase by 0.10 eV a cell in r²SCAN+rVV10, 0.08 eV a cell in r²SCAN and 0.17 eV a cell in HSE06. The lower energy is used, but the atoms weren't relaxed again in that state. In r²SCAN+rVV10 the wurtzite phase has almost no gap, for which the run's four k-points are few.", "r²SCAN+rVV10": 298.4, "r²SCAN": 345.1, "PBEsol": 247.2, "LDA": 237.8, "HSE06": 312.4}], "agreement": {"margin": 2.0, "all methods": {"on_each_member's_sign": {"agree": 5, "disagree": 0}, "on_each_pair's_order": {"agree": 4, "disagree": 5, "too_close_to_tell": 1}}, "r²SCAN against r²SCAN+rVV10": {"on_each_member's_sign": {"agree": 5, "disagree": 0}, "on_each_pair's_order": {"agree": 8, "disagree": 1, "too_close_to_tell": 1}, "mean_difference": 44.3, "mean_absolute_difference_as_percent_of_the_mean_size": 14.5, "mean_absolute_difference_in_changes_between_members_as_percent_of_their_mean_size": 40.6}, "PBEsol against r²SCAN+rVV10": {"on_each_member's_sign": {"agree": 5, "disagree": 0}, "on_each_pair's_order": {"agree": 4, "disagree": 5, "too_close_to_tell": 1}, "mean_difference": -76.0, "mean_absolute_difference_as_percent_of_the_mean_size": 24.9, "mean_absolute_difference_in_changes_between_members_as_percent_of_their_mean_size": 284.2}, "LDA against r²SCAN+rVV10": {"on_each_member's_sign": {"agree": 5, "disagree": 0}, "on_each_pair's_order": {"agree": 4, "disagree": 5, "too_close_to_tell": 1}, "mean_difference": -88.5, "mean_absolute_difference_as_percent_of_the_mean_size": 29.0, "mean_absolute_difference_in_changes_between_members_as_percent_of_their_mean_size": 319.4}, "HSE06 against r²SCAN+rVV10": {"on_each_member's_sign": {"agree": 5, "disagree": 0}, "on_each_pair's_order": {"agree": 6, "disagree": 4}, "mean_difference": 2.88, "mean_absolute_difference_as_percent_of_the_mean_size": 2.8, "mean_absolute_difference_in_changes_between_members_as_percent_of_their_mean_size": 178.6}}}, {"quantity": "the wurtzite phase's gap, in eV", "methods_and_checks": ["DFT, from structures that the learned potential PET-MAD proposed. Each semilocal functional has its own relaxations, and any other method is a single point on those of r²SCAN+rVV10. The gap counts a defect's level. The nearest checks against measurements follow. The HSE06 gap, against AlScN, AlBN, AlYN and ZnMgO films: 12% off on 13 values (mark 10%); the changes are 39% off; 7 of 8 go the right way. This missed our marks."], "members": [{"member": "n = 0 (Al48N48)", "r²SCAN+rVV10": 4.89, "r²SCAN": 4.9, "PBEsol": 4.11, "LDA": 4.42, "HSE06": 5.63, "G₀W₀@r²SCAN": 6.42}, {"member": "n = 1 (Al44Zn3MoN48)", "r²SCAN+rVV10": 1.28, "r²SCAN": 1.29, "PBEsol": 1.12, "LDA": 1.09, "HSE06": 2.14}, {"member": "n = 2 (Al40Zn6Mo2N48)", "r²SCAN+rVV10": 0.59, "r²SCAN": 0.61, "PBEsol": 0.47, "LDA": 0.42, "HSE06": 1.4}, {"member": "n = 4 (Al32Zn12Mo4N48)", "note": "Its own record lists a doubt. In the wurtzite phase the DFT code warned of no_initial_moments. In r²SCAN+rVV10 the wurtzite phase has almost no gap, for which the run's four k-points are few.", "r²SCAN+rVV10": 0.04, "r²SCAN": 0.06, "PBEsol": 0.01, "LDA": 0.0, "HSE06": 0.63}, {"member": "n = 6 (Al24Zn18Mo6N48)", "note": "Its own record lists a doubt. The search for electronic states lowered the wurtzite phase by 0.10 eV a cell in r²SCAN+rVV10, 0.08 eV a cell in r²SCAN and 0.17 eV a cell in HSE06. The lower energy is used, but the atoms weren't relaxed again in that state. In r²SCAN+rVV10 the wurtzite phase has almost no gap, for which the run's four k-points are few.", "r²SCAN+rVV10": 0.0, "r²SCAN": 0.0, "PBEsol": 0.0, "LDA": 0.0, "HSE06": 0.0}], "agreement": {"margin": 0.03, "all methods": {"on_each_member's_sign": {"agree": 3, "disagree": 0, "too_close_to_tell": 2}, "on_each_pair's_order": {"agree": 9, "disagree": 0, "too_close_to_tell": 1}}, "r²SCAN against r²SCAN+rVV10": {"on_each_member's_sign": {"agree": 4, "disagree": 0, "too_close_to_tell": 1}, "on_each_pair's_order": {"agree": 10, "disagree": 0}, "mean_difference": 0.012, "mean_absolute_difference_as_percent_of_the_mean_size": 0.9, "mean_absolute_difference_in_changes_between_members_as_percent_of_their_mean_size": 0.5}, "PBEsol against r²SCAN+rVV10": {"on_each_member's_sign": {"agree": 3, "disagree": 0, "too_close_to_tell": 2}, "on_each_pair's_order": {"agree": 9, "disagree": 0, "too_close_to_tell": 1}, "mean_difference": -0.218, "mean_absolute_difference_as_percent_of_the_mean_size": 16.0, "mean_absolute_difference_in_changes_between_members_as_percent_of_their_mean_size": 15.3}, "LDA against r²SCAN+rVV10": {"on_each_member's_sign": {"agree": 3, "disagree": 0, "too_close_to_tell": 2}, "on_each_pair's_order": {"agree": 9, "disagree": 0, "too_close_to_tell": 1}, "mean_difference": -0.174, "mean_absolute_difference_as_percent_of_the_mean_size": 12.8, "mean_absolute_difference_in_changes_between_members_as_percent_of_their_mean_size": 9.9}, "HSE06 against r²SCAN+rVV10": {"on_each_member's_sign": {"agree": 4, "disagree": 0, "too_close_to_tell": 1}, "on_each_pair's_order": {"agree": 10, "disagree": 0}, "mean_difference": 0.6, "mean_absolute_difference_as_percent_of_the_mean_size": 44.1, "mean_absolute_difference_in_changes_between_members_as_percent_of_their_mean_size": 17.6}}}, {"quantity": "the barrier to uniform reversal by the layered hexagonal structure, in meV per formula unit", "methods_and_checks": ["DFT, from structures that the learned potential PET-MAD proposed. Each semilocal functional has its own relaxations, and any other method is a single point on those of r²SCAN+rVV10. A barrier is its top over the starting state, so it leaves out the larger climb from any lower structure on the way. Barriers have no measured values. The nearest checks against measurements follow, for r²SCAN+rVV10. The steepest slope of a uniform reversal's energy against its polarisation, in stress-free cells, against alloy films' coercive fields: 4.0 times as large on 9 values (mark 50%). This missed our marks. In clamped AlScN it's 6 times. Films switch by nuclei and moving walls. That slope's relative changes, against those of coercive fields: the changes are 39% off; 12 of 14 go the right way. This met our marks."], "members": [{"member": "n = 0 (Al48N48)", "r²SCAN+rVV10": 226.2, "r²SCAN": 234.8, "PBEsol": 194.5, "LDA": 194.1, "HSE06": 223.6, "RPA@r²SCAN": 243.0}, {"member": "n = 1 (Al44Zn3MoN48)", "r²SCAN+rVV10": 207.7, "r²SCAN": 217.2, "PBEsol": 176.4, "LDA": 174.9, "HSE06": 206.4}, {"member": "n = 2 (Al40Zn6Mo2N48)", "note": "Its own record lists a doubt. In r²SCAN+rVV10 the top of the route by the layered hexagonal structure has almost no gap, for which the run's four k-points are few.", "r²SCAN+rVV10": 188.6, "r²SCAN": 198.8, "PBEsol": 157.7, "LDA": 155.3, "HSE06": 188.4}, {"member": "n = 4 (Al32Zn12Mo4N48)", "note": "Its own record lists a doubt. In the wurtzite phase the DFT code warned of no_initial_moments. In r²SCAN+rVV10 the wurtzite phase has almost no gap, for which the run's four k-points are few. In images of the route by the layered hexagonal structure, the DFT code warned of changed_order. The search for electronic states lowered the top of the route by the layered hexagonal structure by 0.13 eV a cell in r²SCAN+rVV10, 0.13 eV a cell in r²SCAN, 0.04 eV a cell in PBEsol and 0.48 eV a cell in HSE06. The lower energy is used, but the atoms weren't relaxed again in that state. In r²SCAN+rVV10 the top of the route by the layered hexagonal structure has almost no gap, for which the run's four k-points are few.", "r²SCAN+rVV10": 198.4, "r²SCAN": 209.6, "PBEsol": 168.9, "LDA": 165.0, "HSE06": 208.4}, {"member": "n = 6 (Al24Zn18Mo6N48)", "note": "Its own record lists a doubt. The search for electronic states lowered the wurtzite phase by 0.10 eV a cell in r²SCAN+rVV10, 0.08 eV a cell in r²SCAN and 0.17 eV a cell in HSE06. The lower energy is used, but the atoms weren't relaxed again in that state. In r²SCAN+rVV10 the wurtzite phase has almost no gap, for which the run's four k-points are few. In PBEsol and LDA, the top of the route by the layered hexagonal structure didn't settle, so it has no value there. In images of the route by the layered hexagonal structure, the DFT code warned of changed_order, no_initial_moments and unconfirmed_state. The search for electronic states lowered the top of the route by the layered hexagonal structure by 0.08 eV a cell in r²SCAN+rVV10, 0.10 eV a cell in r²SCAN and 0.38 eV a cell in HSE06. The lower energy is used, but the atoms weren't relaxed again in that state. In the top of the route by the layered hexagonal structure the DFT code warned of unconfirmed_state. In r²SCAN+rVV10 the top of the route by the layered hexagonal structure has almost no gap, for which the run's four k-points are few.", "r²SCAN+rVV10": 149.4, "r²SCAN": 159.3, "HSE06": 153.4}], "agreement": {"margin": 2.0, "all methods": {"on_each_member's_sign": {"agree": 5, "disagree": 0}, "on_each_pair's_order": {"agree": 9, "disagree": 0, "too_close_to_tell": 1}}, "r²SCAN against r²SCAN+rVV10": {"on_each_member's_sign": {"agree": 5, "disagree": 0}, "on_each_pair's_order": {"agree": 10, "disagree": 0}, "mean_difference": 9.88, "mean_absolute_difference_as_percent_of_the_mean_size": 5.1, "mean_absolute_difference_in_changes_between_members_as_percent_of_their_mean_size": 3.4}, "HSE06 against r²SCAN+rVV10": {"on_each_member's_sign": {"agree": 5, "disagree": 0}, "on_each_pair's_order": {"agree": 9, "disagree": 0, "too_close_to_tell": 1}, "mean_difference": 1.98, "mean_absolute_difference_as_percent_of_the_mean_size": 1.9, "mean_absolute_difference_in_changes_between_members_as_percent_of_their_mean_size": 17.7}, "PBEsol against r²SCAN+rVV10": {"on_each_member's_sign": {"agree": 4, "disagree": 0}, "on_each_pair's_order": {"agree": 6, "disagree": 0}, "mean_difference": -30.8, "mean_absolute_difference_as_percent_of_the_mean_size": 15.0, "mean_absolute_difference_in_changes_between_members_as_percent_of_their_mean_size": 5.7}, "LDA against r²SCAN+rVV10": {"on_each_member's_sign": {"agree": 4, "disagree": 0}, "on_each_pair's_order": {"agree": 6, "disagree": 0}, "mean_difference": -32.9, "mean_absolute_difference_as_percent_of_the_mean_size": 16.0, "mean_absolute_difference_in_changes_between_members_as_percent_of_their_mean_size": 3.6}}}, {"quantity": "the barrier on the lowest free path found, in meV per formula unit", "methods_and_checks": ["DFT, from structures that the learned potential PET-MAD proposed. Each semilocal functional has its own relaxations, and any other method is a single point on those of r²SCAN+rVV10. A barrier is its top over the starting state, so it leaves out the larger climb from any lower structure on the way. On a free path the rows of atoms needn't reverse in step, so its barrier depends on the cell's size. The main method is r²SCAN+rVV10. The other methods have only the saddle that is highest in the main one. Barriers have no measured values. The nearest checks against measurements follow, for r²SCAN+rVV10. The steepest slope of a uniform reversal's energy against its polarisation, in stress-free cells, against alloy films' coercive fields: 4.0 times as large on 9 values (mark 50%). This missed our marks. In clamped AlScN it's 6 times. Films switch by nuclei and moving walls. That slope's relative changes, against those of coercive fields: the changes are 39% off; 12 of 14 go the right way. This met our marks."], "members": [{"member": "n = 0 (Al48N48)", "r²SCAN+rVV10": 95.0, "r²SCAN": 91.4, "PBEsol": 92.5, "LDA": 96.0, "HSE06": 92.0}, {"member": "n = 1 (Al44Zn3MoN48)", "r²SCAN+rVV10": 81.7, "r²SCAN": 78.1, "PBEsol": 79.8, "LDA": 83.4, "HSE06": 77.9}, {"member": "n = 2 (Al40Zn6Mo2N48)", "r²SCAN+rVV10": 86.4, "r²SCAN": 81.7, "PBEsol": 84.4, "LDA": 88.6, "HSE06": 80.5}, {"member": "n = 4 (Al32Zn12Mo4N48)", "note": "Its own record lists a doubt. In the wurtzite phase the DFT code warned of no_initial_moments. In r²SCAN+rVV10 the wurtzite phase has almost no gap, for which the run's four k-points are few. In r²SCAN+rVV10 the free path's top has almost no gap, for which the run's four k-points are few.", "r²SCAN+rVV10": 89.5, "r²SCAN": 85.6, "PBEsol": 84.5, "LDA": 89.0, "HSE06": 83.8}, {"member": "n = 6 (Al24Zn18Mo6N48)", "note": "Its own record lists a doubt. The search for electronic states lowered the wurtzite phase by 0.10 eV a cell in r²SCAN+rVV10, 0.08 eV a cell in r²SCAN and 0.17 eV a cell in HSE06. The lower energy is used, but the atoms weren't relaxed again in that state. In r²SCAN+rVV10 the wurtzite phase has almost no gap, for which the run's four k-points are few. In PBEsol no saddle was found near the free path's top, so it has no value there. The search for electronic states lowered the free path's top by 0.29 eV a cell in r²SCAN+rVV10, 0.30 eV a cell in r²SCAN, 0.05 eV a cell in LDA and 0.76 eV a cell in HSE06. The lower energy is used, but the atoms weren't relaxed again in that state.", "r²SCAN+rVV10": 80.2, "r²SCAN": 75.5, "LDA": 81.0, "HSE06": 70.5}], "agreement": {"margin": 2.0, "all methods": {"on_each_member's_sign": {"agree": 5, "disagree": 0}, "on_each_pair's_order": {"agree": 8, "disagree": 0, "too_close_to_tell": 2}}, "r²SCAN against r²SCAN+rVV10": {"on_each_member's_sign": {"agree": 5, "disagree": 0}, "on_each_pair's_order": {"agree": 9, "disagree": 0, "too_close_to_tell": 1}, "mean_difference": -4.1, "mean_absolute_difference_as_percent_of_the_mean_size": 4.7, "mean_absolute_difference_in_changes_between_members_as_percent_of_their_mean_size": 8.8}, "LDA against r²SCAN+rVV10": {"on_each_member's_sign": {"agree": 5, "disagree": 0}, "on_each_pair's_order": {"agree": 8, "disagree": 0, "too_close_to_tell": 2}, "mean_difference": 1.04, "mean_absolute_difference_as_percent_of_the_mean_size": 1.4, "mean_absolute_difference_in_changes_between_members_as_percent_of_their_mean_size": 16.8}, "HSE06 against r²SCAN+rVV10": {"on_each_member's_sign": {"agree": 5, "disagree": 0}, "on_each_pair's_order": {"agree": 9, "disagree": 0, "too_close_to_tell": 1}, "mean_difference": -5.62, "mean_absolute_difference_as_percent_of_the_mean_size": 6.5, "mean_absolute_difference_in_changes_between_members_as_percent_of_their_mean_size": 41.4}, "PBEsol against r²SCAN+rVV10": {"on_each_member's_sign": {"agree": 4, "disagree": 0}, "on_each_pair's_order": {"agree": 5, "disagree": 0, "too_close_to_tell": 1}, "mean_difference": -2.85, "mean_absolute_difference_as_percent_of_the_mean_size": 3.2, "mean_absolute_difference_in_changes_between_members_as_percent_of_their_mean_size": 22.8}}}, {"quantity": "the polarisation that reverses by the layered hexagonal structure, in μC/cm²", "methods_and_checks": ["DFT, from structures that the learned potential PET-MAD proposed. Each semilocal functional has its own relaxations, and any other method is a single point on those of r²SCAN+rVV10. The nearest checks against measurements follow, for r²SCAN+rVV10. The polarisation, against the remanent one of AlScN, AlBN, AlYN, AlGdN, GaScN and ZnMgO films: 7% off on 15 values (mark 10%); the changes are 37% off; 6 of 6 go the right way. This met our marks."], "members": [{"member": "n = 0 (Al48N48)", "r²SCAN+rVV10": 135.0, "r²SCAN": 134.7, "PBEsol": 133.8, "LDA": 136.0}, {"member": "n = 1 (Al44Zn3MoN48)", "r²SCAN+rVV10": 133.3, "r²SCAN": 133.1, "PBEsol": 132.2, "LDA": 134.3}, {"member": "n = 2 (Al40Zn6Mo2N48)", "note": "No value, for a reason that its own record gives."}, {"member": "n = 4 (Al32Zn12Mo4N48)", "note": "No value, for a reason that its own record gives."}, {"member": "n = 6 (Al24Zn18Mo6N48)", "note": "No value, for a reason that its own record gives."}], "agreement": {"margin": 0.3, "all methods": {"on_each_member's_sign": {"agree": 2, "disagree": 0}, "on_each_pair's_order": {"agree": 1, "disagree": 0}}, "r²SCAN against r²SCAN+rVV10": {"on_each_member's_sign": {"agree": 2, "disagree": 0}, "on_each_pair's_order": {"agree": 1, "disagree": 0}, "mean_difference": -0.25, "mean_absolute_difference_as_percent_of_the_mean_size": 0.2, "mean_absolute_difference_in_changes_between_members_as_percent_of_their_mean_size": 5.9}, "PBEsol against r²SCAN+rVV10": {"on_each_member's_sign": {"agree": 2, "disagree": 0}, "on_each_pair's_order": {"agree": 1, "disagree": 0}, "mean_difference": -1.15, "mean_absolute_difference_as_percent_of_the_mean_size": 0.9, "mean_absolute_difference_in_changes_between_members_as_percent_of_their_mean_size": 5.9}, "LDA against r²SCAN+rVV10": {"on_each_member's_sign": {"agree": 2, "disagree": 0}, "on_each_pair's_order": {"agree": 1, "disagree": 0}, "mean_difference": 1.0, "mean_absolute_difference_as_percent_of_the_mean_size": 0.7, "mean_absolute_difference_in_changes_between_members_as_percent_of_their_mean_size": 0.0}}}]}